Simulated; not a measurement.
{"formula": "ScRu3C", "space_group": "Pm-3m", "property": "surface energy and work function", "of": {"face": "(1 0 0)", "terminations": ["Ru2C, with ScRu at 2.03 Å beneath it as cut", "ScRu, with Ru2C at 2.03 Å beneath it as cut"]}, "method": {"name": "r²SCAN on a slab", "program": "dft", "known_error": "In our r²SCAN tests, work functions were 0.2 eV too low on average and up to 0.7 (37 faces of 16 crystals), and five elements' mean surface energies within 21% of measurement; compounds' are untested."}, "notes": ["The surface stress is rough: in our test on one face of a metal, it went from 0.8 to 1.9 N/m with the mesh and the thickness.", "The cut breaks 24.3 Ru–Ru (2.87 Å), 24.3 Sc–Ru (2.87 Å) and 6.1 Ru–C (2.03 Å) bonds per nm², for the two new faces together.", "The slab's two sides differ, so its energy and stress are their means, and any pair of numbers is in the order of the terminations.", "The slab is bare and stoichiometric. A learned potential (PET-OMat) chose its cut and starting positions, from which r²SCAN relaxed it, with its middle held. A reconstruction may have been missed, and no other thickness was tried."], "structure": {"cell": {"a": 4.056}, "sites": [["Sc", "1a", 0, 0, 0], ["Ru", "3c", 0, 0.5, 0.5], ["C", "1b", 0.5, 0.5, 0.5]], "relaxed_in": "r²SCAN", "starting_structure": "a calculated one from the Materials Project", "slab": {"atoms": 20, "thickness_A": 16.2, "surface_cell": {"a": 4.06, "b": 4.06, "gamma": 90.0}}}, "values": {"mean_surface_energy_J_per_m2": 2.49, "work_function_eV": [4.95, 4.33], "mean_tensile_surface_stress_averaged_over_directions_N_per_m": 2.5, "outer_atoms_move_out_from_slab_middle_A": [{"Ru": -0.11, "C": 0.05}, {"Sc": -0.12, "Ru": -0.07}]}, "ground_state": {"method": "r²SCAN", "program": "dft", "energy_above_hull_meV_per_atom": 0, "magnetic_order": "none"}, "run_times": {"this_property": ["The learned potential PET-OMat, first guess at the structure, which DFT may not use (5 atoms): 8 s on 4 vCPUs (Intel Xeon).", "The learned potential PET-OMat, screening and relaxations of candidate slabs, 3 runs (at most 112 atoms): from 34 s (1 face) to 97 s (7 faces) on 16 vCPUs (AMD EPYC), summing to 2.8 min.", "r²SCAN relaxation in a fixed cell, 5 runs (cell with vacuum): from 19 s (20 atoms, 81 k-points, 5 steps) to 94 s (60 atoms, 28 k-points, 7 steps) on 16 vCPUs (AMD EPYC), summing to 4.3 min.", "r²SCAN single point, 7 runs: from 30 s (20 atoms, 196 k-points, cell with vacuum) to 95 s (60 atoms, 60 k-points, cell with vacuum) on 16 vCPUs (AMD EPYC), summing to 5.4 min.", "r²SCAN single point, 3 runs (5 atoms): from 15 s (3,136 k-points) to 54 s (3,220 k-points) on 4 vCPUs (AMD EPYC), summing to 98 s.", "Together these used 3.4 vCPU-hours.", "These runs were for 5 cuts of its faces together."]}}